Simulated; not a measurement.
{"formula": "Y2AuIn", "space_group": "Fm-3m", "property": "relaxed structure and formation energy", "method": {"name": "r²SCAN", "program": "our DFT code", "known_error": "On alloys and other crystals with few anions or none in our tests, it missed measured formation enthalpies by 0.05 eV per atom and volumes by 1.5% on average. Its competing phases and elements may have used any of our builds. Put on one zero, their energies agreed within 0.13 meV per atom in nine of ten, but about one magnetic run in fifty ended in another state."}, "notes": ["A learned potential took the relaxation's first steps, and DFT finished it. No distortion of lower symmetry was looked for, except any that an order of spins or orbitals brings, so the crystal may be unstable against one.", "The values with spin–orbit coupling rest on a further run, with no atom moved. All the others leave it out. In our tests on six compounds, our DFT code and VASP differed by 0.01 eV per atom on average in the coupling's effect on the formation energy.", "The hull is built from a list of measured and predicted phases of these elements, in the same method. Most of those were relaxed by a learned potential and then loosely by DFT, which in a few left the potential's cell as it was.", "In our tests the cohesive energies of 22 transition metals missed by 0.4 eV per atom on average, and a compound carries its elements' errors in proportion.", "The states at the Fermi level are averaged over about 0.1 eV.", "The formation energy is relative to hcp Y (ferromagnetic in r²SCAN, unlike the real metal; the moments lower that metal by about 40 meV per Y atom), fcc Au and tetragonal In."], "values": {"formation_energy_eV_per_atom": -0.726, "energy_above_hull_meV_per_atom": 70, "cohesive_energy_eV_per_atom": 4.24, "band_gap_eV": 0.0, "states_at_fermi_level_per_eV_per_atom": 0.51, "unenhanced_sommerfeld_coefficient_mJ_per_K2_per_mol_of_atoms": 1.19, "density_g_per_cm3": 8.13, "volume_Å3_per_atom": 24.99, "magnetic_order": "none", "formation_energy_with_spin_orbit_eV_per_atom": -0.736, "band_gap_with_spin_orbit_eV": 0.0, "states_at_fermi_level_with_spin_orbit_per_eV_per_atom": 0.51, "dimensions_of_bonding": 3, "is_polar": false, "nearest_neighbours_Å": {"Y–Au": 3.19, "Y–In": 3.19}, "neighbours": {"Y": "4 In at 3.19 Å, 4 Au at 3.19 Å and 6 Y at 3.68 Å", "Au": "8 Y at 3.19 Å [cube]", "In": "8 Y at 3.19 Å [cube]"}, "shortest_distances_of_other_pairs_Å": {"Au–In": 3.68}, "lowest_mixture_of_other_formulas": [{"formula": "Y5Au2In4", "space_group": "Pbam", "share_of_atoms": 0.458, "formation_energy_eV_per_atom": -0.771, "structure_is_by_analogy": true}, {"formula": "YAu", "space_group": "Cmcm", "share_of_atoms": 0.333, "formation_energy_eV_per_atom": -0.957, "structure_is_from": "the Materials Project"}, {"formula": "Y3In2", "space_group": "I4/mcm", "share_of_atoms": 0.208, "formation_energy_eV_per_atom": -0.592, "structure_is_by_analogy": true}], "energy_above_that_mixture_meV_per_atom": 70}, "structure": {"cell": {"a": 7.367}, "sites": [["Y", "8c", 0.25, 0.25, 0.25], ["Au", "4a", 0, 0, 0], ["In", "4b", 0.5, 0.5, 0.5]], "relaxed_in": "r²SCAN", "before_relaxation": {"source": "a calculated one from the Alexandria database", "space_group": "Fm-3m", "cell": {"a": 7.398}, "sites": [["Y", "8c", 0.25, 0.25, 0.25], ["Au", "4a", 0, 0, 0], ["In", "4b", 0.5, 0.5, 0.5]]}}, "notes_on_the_results": {"notes": ["Another structure of this formula, one from Alexandria in space group P4/mmm, lies 42 meV per atom below the crystal. That structure has a formation energy of −0.768 eV per atom and 24.9 Å³ per atom, and is listed with 4 atoms in its primitive cell. On its own mesh of k-points, that structure's gap is zero in r²SCAN.", "No lower state came from starting with parallel or opposed spins."]}, "run_times": {"relaxation_and_ground_state": ["The learned potential PET-MAD, first guess at the structure, which DFT may not use (4 atoms): 15 s on 4 vCPUs (AMD EPYC).", "Our DFT code, r²SCAN single point, 12 runs: from 5 s (4 atoms, 7×7×7 k-mesh, light settings) to 28 s (8 atoms, 256 k-points, spin-polarised, light settings) on 4 vCPUs (Intel Xeon), summing to 2.9 min.", "Our DFT code, r²SCAN relaxation, 2 runs (4 atoms, 4 steps): 11 s (7×7×7 k-mesh) and 17 s (13×13×13 k-mesh) on 4 vCPUs (Intel Xeon).", "Our DFT code, r²SCAN single point with band energies (4 atoms, 432 k-points, bands at 96 k-points): 12 s on 4 vCPUs (Intel Xeon).", "Our DFT code, r²SCAN single point with density of states (4 atoms, 11×11×11 k-mesh): 14 s on 4 vCPUs (Intel Xeon).", "Our DFT code, r²SCAN+SOC single point with density of states (4 atoms, 11×11×11 k-mesh): 17 s on 16 vCPUs (Intel Xeon).", "Together these used 21 vCPU-minutes."]}}